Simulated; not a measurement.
{"formula": "La4BiAs2", "space_group": "Cmcm", "property": "plasma frequency and Fermi velocity", "method": {"name": "r²SCAN+rVV10", "program": "The DFT code and BoltzTraP2 26.3.1", "known_error": "In our tests on 28 metals, its plasma frequencies missed the measured ones by 13% in the median and were mostly too high, most of all in the magnets Fe and FeSn, at 1.7 and 2.6 times the measured."}, "notes": ["BoltzTraP2 interpolated the bands from 96 irreducible k-points. The sums over the Fermi surface are at 300 K, without spin–orbit coupling. The plasma frequency is Drude's, unscreened. All electrons are taken to have one mean free path λ, which isn't calculated. Correlations that make electrons heavier are left out.", "These are the figures of the magnetic order that is given, and can change much with that order.", "The remaining notes are on the crystal's structure and ground state.", "r²SCAN+rVV10 can give a metal moments that are too large, or that the real one lacks, and can choose the wrong order."], "caution": "The crystal's structure or ground state is in some doubt; see the notes after the results.", "values": {"plasma_frequency_eV": 2.21, "rms_fermi_velocity_1e5_m_per_s": 3.15, "resistivity_times_mean_free_path_1e-16_ohm_m2": 33.1, "lowest_plasma_frequency_eV": 1.12, "highest_plasma_frequency_eV": 2.81, "resistivity_times_mean_free_path_along_best_axis_1e-16_ohm_m2": 21.0, "resistivity_times_mean_free_path_along_worst_axis_1e-16_ohm_m2": 114, "spin_polarisation_of_current_percent": -4}, "structure": {"cell": {"a": 4.421, "b": 14.256, "c": 14.627}, "sites": [["La", "4a", 0, 0, 0], ["La", "4c", 0, 0.4391, 0.25], ["La", "8f", 0, 0.2676, 0.6178], ["Bi", "4c", 0, 0.1072, 0.25], ["As", "8f", 0, 0.3647, 0.0604]], "relaxed_in": "r²SCAN+rVV10", "starting_structure": "a calculated one from the Alexandria database"}, "ground_state": {"method": "r²SCAN+rVV10", "program": "dft", "energy_above_hull_meV_per_atom": 37, "magnetic_order": "ferromagnetic", "kind_of_order_is_decided_in_this_method": false}, "notes_on_the_results": {"notes": ["The plasma frequency is 2.81 eV along b, 2.34 along a and 1.12 along c, with a root mean square of 2.21.", "The resistivity times λ is 21.0 × 10⁻¹⁶ Ω m² along b, 29.2 along a and 114 along c, with a harmonic mean of 33.1.", "The mean plasma frequency is 1.53 eV for the majority spin and 1.59 eV for the minority spin, which add in squares. In these sums the two spins have 0.30 and 0.32 states per eV and atom, with root-mean-square velocities of 3.12 and 3.17 × 10⁵ m/s. With one relaxation time, the current's spin polarisation is 4%, in favour of the minority spin.", "The remaining notes are on the crystal's structure and ground state.", "The magnetic order is undecided, since a rougher run with opposed spins, which are slight within the atomic spheres, ended near or below parallel spins and wasn't followed up."]}, "run_times": {"this_property": ["r²SCAN+rVV10 single point with band energies, 3 runs (14 atoms, 192 k-points, spin-polarised): from 1.9 min (bands at 50 k-points) to 3.7 min (bands at 320 k-points) on 16 vCPUs (Intel Xeon), summing to 8.1 min.", "BoltzTraP2, band interpolation and Boltzmann transport, 2 runs (14 atoms, 13 bands): 3 s (50 irreducible k-points) and 3 s (96 irreducible k-points) on 4 vCPUs (Intel Xeon).", "Together these used 2.2 vCPU-hours."]}}